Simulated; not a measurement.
{"formula": "CuFeS2", "space_group": "I-42d", "property": "the electronic and static permittivities, Born charges and optical vibrations at Γ", "method": {"name": "a repeat of the dielectric response, starting from the crystal as relaxed in r²SCAN", "program": "VASP 6.6.1; our DFT code", "the_first_calculation_was_run_in": "PBEsol+U", "as_run": ["The electronic permittivity wasn't repeated. In PBEsol+U the least direct gap is only 0.78 eV, and under 1 eV VASP's response needs more k-points than we give it time for. The ions' part of the permittivity wasn't repeated."], "the_first_calculation_in_general": "Perturbation theory gives the electronic permittivity and Born charges, without dispersion corrections. Where it can't take the ground state's functional, the crystal is relaxed in another. Harmonic vibrations give the ions' part. Against measurements, r²SCAN's electronic permittivity was typically 5% off (HSE06's 2%), at worst 31% high or 66% low, and the top frequency 3%. Across 120 crystals, r²SCAN's static permittivity was typically 4% off below 20, and 21% above. Our DFT code gives the electrons' response and force constants. A repeat uses VASP. Our own scripts take slopes where VASP gives only forces or Berry phases, impose symmetry and sum rules, find the modes, and apply Gonze and Lee's formulas."}, "caution": "Some of these results are doubtful; see the notes after them.", "values": {"lowest_optical_vibration_at_Γ_in_cm⁻¹": 77, "highest_vibration_at_Γ_without_the_longitudinal_shift_in_cm⁻¹": 358}, "structure": {"cell": {"a": 5.262, "c": 10.398}, "sites": [["Cu", "4a", 0, 0, 0], ["Fe", "4b", 0, 0, 0.5], ["S", "8d", 0.2548, 0.25, 0.125]], "relaxed_in": "r²SCAN", "starting_structure": "a measured one from the Crystallography Open Database"}, "notes_on_the_results": {"notes": ["The electronic permittivity wasn't repeated. In PBEsol+U the least direct gap is only 0.78 eV, and under 1 eV VASP's response needs more k-points than we give it time for. The ions' part of the permittivity wasn't repeated.", "The Born charges weren't repeated either, so only the lowest and highest transverse frequencies count as repeated.", "VASP calculated the vibrations at Γ from displacements in PBEsol+U, for the crystal as our DFT code relaxed it, in its magnetic order.", "Optical vibrations at Γ in cm⁻¹, each with the element that has the largest share of its kinetic energy: 77 (×2, 70% Cu), 91 (42% Cu), 97 (55% Cu), 99 (×2, 55% Fe), 189 (×2, 54% Cu), 198 (48% Fe), 282 (72% S), 287 (×2, 74% S), 301 (100% S), 307 (100% S), 332 (100% S), 332 (×2, 64% S), 349 (73% S), 352 (×2, 68% S), 358 (73% S). In a polar crystal these are the transverse frequencies."]}, "run_times": {"this_calculation": ["Our DFT code, PBEsol+U DFPT Γ-point phonons with their ground state (8 atoms, 245 k-points, spin-polarised): 7.7 min on 16 vCPUs (Intel Xeon)."]}}